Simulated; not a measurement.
{"formula": "ZrSiO4", "space_group": "I4_1/amd", "property": "the thermal expansion, the Grüneisen parameter, and the volume and bulk modulus when warm", "method": {"name": "quasi-harmonic phonons, starting from the crystal as relaxed in r²SCAN", "program": "The DFT code; the learned potential PET-OMAD; the learned potential PET-MAD; the learned potential PET-OMat", "settings": {"functional": "PBEsol", "axes": true}, "run_in": "PBEsol", "by_quantity": ["bulk modulus: PBEsol, Reuss's bound at 300 K, on the crystal relaxed again in that", "Grüneisen parameter: PBEsol, quasi-harmonic to first order, at 300 K, on the crystal relaxed again in that", "heat capacity: PBEsol, quasi-harmonic to first order, at constant pressure, with the electrons' part, if any, at 300 K, on the crystal relaxed again in that", "linear thermal expansion: PBEsol, quasi-harmonic to first order, at 300 K, on the crystal relaxed again in that; a mean over directions", "mean linear thermal expansion: PBEsol, quasi-harmonic to first order, on the crystal relaxed again in that; a mean over directions"], "in_general": "Phonons at a few wavevectors are calculated with the crystal pulled and pushed, after relaxing it in the chosen functional. Grüneisen's relation gives the expansion, at the volume of 0 K. Further anharmonicity and magnetic disorder are left out. For 50 simple crystals at 300 K, PBEsol and r²SCAN were typically 5–10% off measurement, and one time in ten a quarter off (Adachi, 2009; Corruccini and Gniewek, 1961; others). The DFT code gives the forces and stresses. Our own scripts take the compliance and the phonons by finite differences, and sum over the modes. Learned potentials, on structures that they relaxed, usually guide the choice of wavevectors and swelling.", "caveats": ["Learned potentials only chose its wavevectors and screened its stability.", "This first-order formula was chosen here over the full quasi-harmonic one because it matched measured expansions better, and this crystal may have been among those compared."]}, "caution": "Some of these results are doubtful; see the notes after them.", "structure": {"origin_choice": 2, "cell": {"a": 6.624, "c": 5.988}, "sites": [["Zr", "4a", 0, 0.75, 0.125], ["Si", "4b", 0, 0.25, 0.375], ["O", "16h", 0, 0.066, 0.1959]], "relaxed_in": "r²SCAN", "starting_structure": "a measured one from the Crystallography Open Database"}, "values": {"mean_linear_thermal_expansion_at_300_K_by_PBEsol_in_10⁻⁶/K": 2.8, "mean_linear_thermal_expansion_from_300_to_1000_K_by_PBEsol_in_10⁻⁶/K": 4.0, "mean_Grüneisen_parameter_at_300_K_by_PBEsol": 0.69, "thermal_pressure_coefficient_at_300_K_by_PBEsol_in_MPa/K": 1.78, "Reuss_bulk_modulus_at_300_K_by_PBEsol_in_GPa": "211.4 (and 217.2 at 0 K without vibrations)", "heat_capacity_at_constant_pressure_at_300_K_by_PBEsol_in_J/(K·mol_of_atoms)": 16.9, "volume_at_300_K_with_vibrations_by_PBEsol_in_Å³_per_atom": "10.98 (and 10.90 without them)", "mean_linear_thermal_expansion_at_300_K_in_the_full_quasi-harmonic_approximation_by_PBEsol_in_10⁻⁶/K": 2.8, "share_of_the_positive_part_of_the_expansion_at_300_K_that_modes_with_a_negative_Grüneisen_parameter_cancel_by_PBEsol_in_%": 18, "thermal_expansion_along_a_at_300_K_by_PBEsol_in_10⁻⁶/K": 2.0, "thermal_expansion_along_b_at_300_K_by_PBEsol_in_10⁻⁶/K": 2.0, "thermal_expansion_along_c_at_300_K_by_PBEsol_in_10⁻⁶/K": 4.5, "lowest_thermal_expansion_in_any_direction_at_300_K_by_PBEsol_in_10⁻⁶/K": 2.0, "highest_thermal_expansion_in_any_direction_at_300_K_by_PBEsol_in_10⁻⁶/K": 4.5}, "notes_on_the_results": {"notes": ["Thermal expansion, quasi-harmonic to first order, in the DFT code with PBEsol, after relaxing the crystal again in that method, to 10.90 Å³ per atom. The phonons are frozen waves at 3 special wavevectors, in supercells of up to 48 atoms, with the crystal pulled and pushed by up to 0.8%. As a check, a set that samples the zone more coarsely (2 special wavevectors, in supercells of up to 24 atoms) gives a mean coefficient of 3.0 × 10⁻⁶/K and a mean Grüneisen parameter of 0.75. Along an axis the two sets differ by up to 0.3. Both sets were chosen by the learned potentials PET-OMAD and PET-MAD, which give 2.9 and 3.2 × 10⁻⁶/K for the mean coefficient, on structures that the potentials relaxed and DFT didn't.", "At 300 K the mean linear coefficient is 2.8 × 10⁻⁶/K: 2.0 across c and 4.5 along c. The mean coefficient is 1.9 at 200 K, 3.4 at 400 K, 3.8 at 500 K, 4.2 at 700 K, 4.5 at 1000 K and 4.6 at 1300 K, and averages 4.0 from 300 to 1000 K. The modes and the stiffness are kept as at 0 K, so a real crystal's coefficient usually rises further when hot. At 100 K these wavevectors give 0.6, which may be far off, since they stand poorly for the lowest modes.", "At 300 K the coefficient is the mean Grüneisen parameter, 0.69, times the heat capacity, 2.56 J/(K cm³), over three times the bulk modulus, 212.3 GPa by Reuss's bound, all at the volume that zero-point motion gives at 0 K. The first two multiply to the thermal pressure coefficient, by which the pressure rises at fixed volume: 1.78 MPa/K. The full quasi-harmonic approximation, which lets the crystal soften as it swells and here, as a simplification, takes each frequency as a straight line in the strain, gives 2.8 × 10⁻⁶/K, and in insulators tends to overshoot.", "The lowest third of the modes, at 203 cm⁻¹ on average and with 53% of their kinetic energy on O, have a Grüneisen parameter of 0.23, and add 0.4 × 10⁻⁶/K to the mean coefficient. For the middle third (377 cm⁻¹, 74% on O) those are 1.12 and 1.7, and for the highest (804 cm⁻¹, 73% on O) 0.97 and 0.7. In the coarser set of wavevectors the parameters differ from these by up to 0.21, and the frequencies by up to 2%. Modes with a negative Grüneisen parameter cancel 18% of what the rest adds. In the coarser set that share is 13%.", "If the cell were held, the thermal pressure would grow by 1.55 across c and 2.61 along c, in MPa/K. The compliances that turn that into strain, at the volume of 0 K, are S₁₁ + S₁₂ = 2.76, S₁₃ = −0.89 and S₃₃ = 2.77 per TPa.", "Zero-point motion changes the static crystal's volume by +0.58%, and warming to 300 K by a further +0.11%, which makes 10.98 Å³ per atom. That takes the bulk modulus from the static crystal's 217.2 GPa to 211.4. The heat capacity at 300 K is 16.9 J/(K·mol of atoms) at constant volume, and 16.9 at constant pressure.", "In DFT the crystal is stable at the wavevectors that were calculated, near the volume that zero-point motion gives it, and hasn't been tested elsewhere. It is stable throughout the zone in the learned potentials PET-OMAD, PET-MAD and PET-OMat, on structures that the potentials relaxed and DFT didn't. Left out are defects, melting and other changes of phase, and any anharmonicity beyond the modes' shift with strain."], "on_the_method": {"caveats": ["The modes and the stiffness are kept as at 0 K, so a real crystal's coefficient usually rises further when hot. At 100 K these wavevectors give 0.6, which may be far off, since they stand poorly for the lowest modes."]}}, "run_times": {"this_calculation": ["PBEsol single point, 116 runs: from 1 s (12 atoms, 4×4×4 k-mesh) to 51 s (48 atoms, 16 k-points) on 4 vCPUs (Intel Xeon), summing to 41 min.", "PBEsol single point, 12 runs (48 atoms, 3×3×3 k-mesh): 12 to 31 s each on 16 vCPUs, summing to 4.7 min.", "PBEsol relaxation (12 atoms, 4×4×4 k-mesh, 7 steps): 25 s on 4 vCPUs (Intel Xeon).", "The learned potential PET-OMAD, relaxation, and quasi-harmonic phonons in supercells (12-atom unit cell): 91 s on 4 vCPUs (AMD EPYC).", "The learned potential PET-MAD, relaxation, and quasi-harmonic phonons in supercells (12-atom unit cell): 1.9 min on 4 vCPUs (AMD EPYC).", "The learned potential PET-OMat, relaxation, and quasi-harmonic phonons in supercells (12-atom unit cell): 90 s on 4 vCPUs (AMD EPYC).", "Together these used 4.3 vCPU-hours."]}}